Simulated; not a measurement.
{"material": "amorphous Si₅₃B₃₄H₁₃ at 2.191 g/cm³", "nominal_atomic_percent": {"B": 34.0, "H": 13.0, "Si": 53.0}, "how_its_cells_were_made": "Learned potentials (NEPs) cooled 6 melts of about 110 atoms (starting temperature 2200 to 2500 K) at 5.3 to 20 K/ps, at the stated density. Of several coolings of each, the amorphous one of lowest energy was annealed by the learned potential PET-MAD. The amorphous ones were 6 from NEP89. VASP, in r²SCAN+rVV10 without spin, then relaxed each glass's atoms at 0 K. Springs hindered gas molecules from forming while it was hot. The density is an input. So fast a quench leaves far more dangling bonds than a real film has, and the composition may really crystallise or unmix.", "cell": "Number 5 of 6. One cell's values scatter about the glass's.", "atoms_in_the_cell": {"B": 38, "H": 14, "Si": 58}, "structure": {"method": "A learned potential's quench, last relaxed in r²SCAN+rVV10 by our DFT code.", "cubic_cell_side_angstrom": 11.589, "positions_angstrom": {"B": [[1.42, 0.44, 2.77], [2.99, 6.37, 10.54], [0.42, 1.96, 2.27], [3.06, 7.35, 0.42], [6.25, 4.95, 6.79], [3.44, 5.63, 0.53], [1.06, 1.15, 5.57], [4.55, 6.64, 9.61], [5.23, 5.45, 0.55], [6.5, 3.17, 6.57], [7.9, 0.63, 8.67], [10.78, 2.31, 3.66], [5.55, 1.37, 3.08], [0.77, 11.47, 4.4], [4.64, 0.54, 7.65], [9.39, 11.39, 7.94], [7.77, 0.17, 4.71], [5.54, 7.86, 10.5], [7.22, 1.34, 3.49], [5.92, 6.08, 10.62], [7.93, 10.2, 3.86], [0.71, 3.22, 3.45], [3.75, 3.34, 5.65], [4.33, 5.25, 10.65], [6.54, 10.59, 4.94], [4.46, 6.77, 1.39], [9.19, 1.5, 8.02], [9.37, 4.52, 6.66], [2.04, 2.07, 2.9], [5.99, 7.07, 0.5], [3.72, 8.01, 10.43], [6.1, 0.68, 4.62], [0.15, 2.67, 5.11], [11.22, 10.62, 11.03], [2.25, 0.77, 4.23], [7.69, 3.22, 11.4], [11.01, 1.03, 4.97], [4.62, 8.23, 0.4]], "H": [[3.31, 0.26, 4.45], [2.93, 2.46, 2.21], [2.86, 9.44, 4.46], [2.73, 4.83, 1.07], [7.89, 1.07, 2.52], [0.73, 10.31, 4.7], [4.65, 2.1, 3.36], [9.46, 0.47, 1.0], [10.72, 6.49, 1.76], [0.18, 7.34, 3.43], [2.1, 7.84, 0.92], [0.69, 4.37, 3.14], [4.21, 4.17, 10.16], [4.46, 6.84, 2.65]], "Si": [[2.52, 10.89, 1.53], [6.22, 11.14, 8.21], [7.76, 6.81, 3.73], [9.26, 3.83, 0.95], [9.31, 5.13, 8.84], [10.51, 3.02, 8.58], [2.32, 1.73, 10.8], [4.49, 2.14, 11.51], [6.06, 3.67, 0.95], [5.09, 1.77, 6.09], [4.56, 1.89, 9.13], [8.04, 9.77, 1.83], [9.33, 0.55, 6.01], [10.97, 0.34, 3.0], [5.45, 4.21, 5.1], [0.82, 7.81, 6.44], [3.07, 4.42, 7.18], [6.89, 11.02, 0.15], [1.42, 0.76, 7.51], [1.66, 10.97, 10.98], [10.89, 7.39, 4.65], [7.31, 4.67, 10.02], [1.13, 5.65, 7.34], [10.18, 10.6, 1.24], [10.15, 0.79, 11.1], [3.14, 10.81, 7.56], [8.36, 2.77, 6.74], [4.59, 7.79, 6.27], [5.08, 0.44, 1.33], [7.97, 5.93, 6.9], [5.83, 9.53, 3.51], [4.7, 5.96, 7.72], [2.19, 2.71, 4.79], [11.28, 2.59, 0.5], [8.31, 8.27, 6.92], [7.78, 7.41, 1.42], [9.67, 6.12, 0.77], [8.7, 9.61, 8.82], [6.55, 9.57, 9.93], [6.31, 9.39, 6.53], [10.53, 8.9, 10.05], [0.57, 9.01, 8.45], [6.06, 3.6, 8.41], [9.13, 3.46, 3.3], [4.48, 9.79, 1.63], [11.27, 3.97, 6.6], [7.92, 1.29, 10.64], [5.58, 7.32, 4.24], [6.63, 3.31, 3.22], [11.27, 11.17, 8.53], [2.75, 9.11, 5.91], [8.91, 8.64, 4.68], [10.61, 6.58, 10.27], [2.67, 9.49, 9.46], [9.41, 5.41, 4.73], [0.68, 3.5, 10.15], [1.19, 5.78, 9.74], [2.33, 2.61, 8.56]]}}, "density": {"method": "It's an input.", "g_per_cm3": 2.19}, "pressure": {"method": "The static pressure at that density, in r²SCAN+rVV10 by our DFT code.", "known_error": "It was within 1.5 GPa of VASP's in 19 films. It depends on the quench, and isn't a prediction of a deposited film's stress.", "gpa": 0.4}, "thermal_conductivity": {"method": "Calculated by the harmonic theory of Allen and Feldman, in r²SCAN+rVV10 without spin, by our plane-wave PAW DFT code. That relaxed the cell's atoms again at its volume, to 0.003 eV/Å, and found its force constants by perturbation theory, at 500 eV and the k-point (¼, ¼, ¼). They were interpolated to 4×4×4 wavevectors, with the long-ranged forces of the Born charges. A mode's diffusivity sums its couplings to the others by the heat flux, and we gave that sum's delta function a Gaussian's standard deviation of 1.4 meV, which is four spacings of the lower half of the modes. The modes have Bose–Einstein statistics, and the structure is frozen at every temperature. Anharmonicity, the long free paths of sound waves, any electrons' heat and a film's interfaces are left out.", "known_error": "It failed its check, and can read far too low. For 17 films of silicon nitride, silicon and carbon at room temperature, it gave a median 0.7 of the measured value, and 0.4 to 1.0 for eight in ten. It told them apart no better than one constant does. Hydrogenated silicon came out at a third of the measured value, and a bulk diamond-like carbon at under a tenth. Three carbon films read 0.8 to 1.5 at room temperature, and 0.4 to 0.9 at 100 K.", "cautions": ["Some of these results are doubtful; see the notes after them."], "at_300_k_w_per_m_k": 0.65, "along_x_y_and_z_at_300_k_w_per_m_k": [0.659, 0.653, 0.639], "by_temperature_w_per_m_k": {"100 K": 0.373, "150 K": 0.501, "200 K": 0.576, "250 K": 0.621, "300 K": 0.65, "400 K": 0.683, "500 K": 0.7, "600 K": 0.71}, "notes_on_the_results": {"cautions": ["In this cell, halving or doubling the Gaussian changes the value at 100 K by 11%."]}}, "dielectric_response": {"method": "Perturbation theory in r²SCAN+rVV10 by our DFT code, on a shifted 2×2×2 mesh, with the ions' part from the harmonic modes at Γ. One soft mode can dominate that part in a cell.", "known_error": "These weren't checked against measurements, and defect levels in a quenched cell's gap can inflate them. In 16 cells the electronic constant was a median 7% above that of a method in VASP, and the static one 11%.", "electronic_dielectric_constant": 16.8, "static_dielectric_constant": 20.3, "mean_born_charges_e": {"B": -0.71, "H": -0.48, "Si": 0.58}}, "run_times": ["r²SCAN+rVV10 relaxation, perturbation theory with a field and Allen–Feldman sums in our DFT code (110 atoms): 716 s on 16 vCPUs (AMD EPYC)."]}